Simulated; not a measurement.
{"formula": "Ba4As2S", "space_group": "Fd-3m", "property": "orbital make-up of the electronic states", "method": {"name": "r²SCAN+rVV10, with Löwdin's projections of the states", "program": "our DFT code", "known_error": "In our tests on 61 crystals, our DFT code and VASP agreed within 0.05 eV on a centre and 1 point on a share nine times in ten, but another choice of orbitals often changes a share by 10 to 60% of itself, and typically moves a centre by 0.1 eV, or by 0.3 for an early metal's d and 0.7 for a metal's p."}, "notes": ["Our DFT code projects the states on free atoms' orbitals, made orthogonal by Löwdin's method, and our own script averages over energy, so counts and shares are approximate.", "A shell's centre is the mean energy of the middle 80% of its filled states, over all its element's atoms, and its marks are the means around their 10% and 90% points. Its count includes its share of the bonds, so a formally empty shell has one too.", "Energies are from the valence-band top, and states are counted down to −17 eV. A shell may have gaps between its marks, so its centre is a mean and needn't be a level. Weight in a distant band can pull a mark far out, and the centre too.", "The shares of the highest filled and the lowest empty state are means over any states that are degenerate with them. Those within 0.3 eV can differ, since a flatter band nearby can outweigh that state.", "The empty d shell of Ba is projected on for the shares, and not for the counts.", "The d shell of Ba is wide enough to take in part of the neighbours' states, so its weight in the filled states can be too high.", "These states are calculated without spin–orbit coupling, which would split Ba 5p."], "caution": "Some of these results are doubtful; see the notes after them.", "structure": {"origin_choice": 2, "cell": {"a": 13.466}, "sites": [["Ba", "32e", 0.2409, 0.2409, 0.2409], ["As", "16c", 0, 0, 0], ["S", "8b", 0.375, 0.375, 0.375]], "relaxed_in": "r²SCAN+rVV10", "starting_structure": "a calculated one from the Alexandria database"}, "values": {"filled_shells": {"Ba 5p": {"electrons_per_atom": 6.0, "centre_eV": -12.81, "lower_mark_eV": -13.1, "upper_mark_eV": -12.3}, "As 4s": {"electrons_per_atom": 1.8, "centre_eV": -8.35, "lower_mark_eV": -9.7, "upper_mark_eV": -8.3}, "As 4p": {"electrons_per_atom": 5.0, "centre_eV": -0.4, "lower_mark_eV": -1.2, "upper_mark_eV": -0.1}, "S 3p": {"electrons_per_atom": 5.5, "centre_eV": -1.78, "lower_mark_eV": -1.9, "upper_mark_eV": -1.3}}, "shares_within_0.3_eV_of_the_valence_band_top_percent": {"As 4p": 69, "Ba 5d": 24, "S 3p": 2, "the rest": 4}, "shares_within_0.3_eV_of_the_conduction_band_bottom_percent": {"Ba 5d": 35, "As 4s": 11, "As 4p": 4, "the rest": 50}, "shares_of_the_highest_filled_state_percent": {"As 4p": 68, "Ba 5d": 21, "S 3p": 8, "the rest": 3}, "shares_of_the_lowest_empty_state_percent": {"Ba 5d": 24, "As 4s": 15, "the rest": 61}}, "ground_state": {"method": "r²SCAN+rVV10", "program": "our DFT code", "energy_above_hull_meV_per_atom": 164, "magnetic_order": "none"}, "notes_on_the_results": {"notes": ["The highest energy at which Ba 5p holds most of the states is −12.60 eV, and the next band begins 1.50 eV above that.", "The rest of the states lies in shells that aren't named, such as most elements' outer s, or in no orbital, as between the atoms. At the conduction-band bottom it is so large that the named shells are a poor description. Most metals' empty p shells aren't projected on, so their neighbours' counts and shares take in part of that weight.", "The remaining notes are on the crystal's structure and ground state.", "The crystal lies 164 meV per atom above another structure of this formula, one built by analogy with a form of Ca₄As₂S, in space group I-42d.", "At its size, the gap in r²SCAN+rVV10 is typically 20 to 40% too narrow, by our tests, and can be under half the real one."]}, "run_times": {"this_property": ["Our DFT code, r²SCAN+rVV10 single point with density of states, 2 runs (14 atoms, 4×4×4 k-mesh, 7×7×7 k-mesh for the density of states): 20 to 22 s each on 16 vCPUs (AMD EPYC).", "Of these, the runs added for the analysis of the shells (methods run: r²SCAN+rVV10) used 5.9 vCPU-minutes.", "Of these, the runs added for the analysis of the band edges (methods run: r²SCAN+rVV10) used 5.3 vCPU-minutes.", "A calculation may also rest on runs that weren't added for it."]}}